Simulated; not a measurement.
{"formula": "Ba3Zn2(BO3)3F", "space_group": "Pnma", "property": "band gap", "method": {"name": "HSE06, without phonons or spin–orbit coupling, but for the values that name the coupling", "program": "dft"}, "notes": ["Coordinates of k are in the reciprocal axes of the conventional cell."], "structure": {"cell": {"a": 8.126, "b": 17.39, "c": 7.137}, "sites": [["Ba", "4c", 0.1841, 0.25, 0.1371], ["Ba", "8d", 0.039, 0.1215, 0.6537], ["Zn", "8d", 0.0688, 0.5822, 0.909], ["B", "4c", 0.3083, 0.25, 0.5619], ["B", "8d", 0.2507, 0.0392, 0.0977], ["O", "4c", 0.2513, 0.25, 0.742], ["O", "8d", 0.0888, 0.5506, 0.6547], ["O", "8d", 0.1632, 0.0996, 0.0213], ["O", "8d", 0.1638, 0.6828, 0.9625], ["O", "8d", 0.1831, 0.5328, 0.115], ["F", "4c", -0.0054, 0.25, 0.4364]], "relaxed_in": "r²SCAN", "starting_structure": "a calculated one from the Materials Project"}, "values": {"band_gap_eV": 5.42, "gap_type": "direct", "valence_top_at": "Γ", "conduction_bottom_at": "Γ", "least_direct_gap_eV": 5.42, "band_gap_with_spin_orbit_eV": 5.43}, "ground_state": {"method": "r²SCAN", "program": "dft", "energy_above_hull_meV_per_atom": 10, "band_gap_eV": 4.21, "magnetic_order": "none"}, "notes_on_the_results": {"notes": ["The valence bands are as high at the zone-boundary point k = (0.5, 0, 0), to within 0.01 eV.", "The gap with spin–orbit coupling is HSE06's, plus the 0.01 eV that the coupling adds to the gap in r²SCAN on this structure."], "on_the_method": {"known_error": "In our tests on crystals other than halides to which it gave 4 to 6 eV, HSE06 missed 14 measured band gaps by 0.4 eV on average, nearly always too narrow, and 28 edges of absorption by as much, either way."}}, "run_times": {"this_property": ["HSE06 single point with band energies (72 atoms, 9 k-points, bands at 7 k-points): 1.8 min on 32 vCPUs (AMD EPYC).", "r²SCAN+SOC single point with band energies (72 atoms, 12 k-points, with a search for the band edges over many further k-points): 1.8 min on 16 vCPUs (AMD EPYC).", "Together these used 86 vCPU-minutes.", "Of these, the runs added for a study of the band edges with spin–orbit coupling (methods run: r²SCAN+SOC) used 29 vCPU-minutes.", "A calculation may also rest on runs that weren't added for it."]}}